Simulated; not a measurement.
{"what": "Modifying a surface, as before an etch: Se replaced by O, on a monolayer of WSe₂", "coverage": "1 exchange in the cell, which is 0.7 per nm², or 1/16 for each (1×1) cell of the unreconstructed face", "series": "The coverage changes, through 1, 4, 8, 12 and 16 in the cell.", "method": "Plane-wave PAW DFT in our DFT code, with a smooth cutoff centred on 570 eV, a Γ-centred 3×3 mesh, a dipole correction, and Gaussian smearing of 0.02 eV, extrapolated to zero. Slabs and gases were relaxed in r²SCAN+rVV10. RPBE, rev-vdW-DF2 and HSE06 are single points on the r²SCAN+rVV10 structures and lattice, and of those only rev-vdW-DF2 has dispersion. The cell keeps the untreated lattice, so a modified layer can be strained. Energies have no zero-point, thermal or spin–orbit terms, and none is a barrier. Each slab's energy had a search for lower electronic states, spin-polarised ones included (a lighter one in HSE06). Each gas is the lowest of a few shapes, in each functional's own lowest spin, which needn't be the measured ground state.", "starting_surface": "W₁₆Se₃₂, over 150.9 Å². The sheet has the bulk crystal's lattice, and its lowest plane of atoms is held.", "search": "Basin hopping with short anneals, on the learned potential PET-MAD-S (1.6), which has no spin, tried 4,743 structures, with the added atoms on the surface, in its bonds and beneath it. The lowest structures on like materials were also tried here, first on a learned potential. The surface's own atoms could move, but none was added or lost beyond the exchange, which fixes only the net composition. A structure didn't count if a molecule had come off, if two like added atoms had bonded, if one lay among the held atoms, or if it stood over 6 Å above the starting top. DFT calculated 1 of them and relaxed 1, with PET-MAD-S choosing the optimiser's steps. The lowest in this cell needn't be the real surface's form, nor one that it can reach.", "known_errors": "This surface's values haven't been checked against measurements. On elemental metals, r²SCAN+rVV10 overbound 14 measured adatoms by a mean 12% of their bonds (0.41 eV), and RPBE erred by 5%. Against nine measured enthalpies of reactions among main-group gases, the bare electronic energies were off by a mean 2% (0.16 eV) in r²SCAN+rVV10, 8% in RPBE, 5% in rev-vdW-DF2 and 2% in HSE06. Against four of tungsten's fluorides, which also lack spin–orbit coupling, r²SCAN+rVV10 overbound by a mean 7% (0.9 eV). Removal energies haven't been checked against measurements, and aren't etch rates. They can jump by several eV between coverages, with how well the hole heals. Of about 1,600 whose remaining atoms another calculation also reached, a fifth were over 10% lower with the rest in its lowest known form. RPBE's removal energies can be far below the others'. In one test each on Si, TiN and HfO₂, relaxing the slabs in RPBE at its own volume raised them by 1, 5 and 19% (up to 0.65 eV), which closed under a fifth of that difference. A second search, twice as hard and from another seed, ended over 0.05 eV a cell above or below the first in 3 of 78 plain overlayers, and in 33 of 76 rebuilt layers. Those 33 differed by a median 3% of the mean reaction energy (0.04 eV), and four by over 10%. On the same structures and one k-point, VASP differed from our DFT code by a mean 0.7% in both 173 reaction energies (0.01 eV) and 100 removal energies (0.03 eV).", "lowest_structure_in_r²SCAN+rVV10": "The added atoms lie on the surface, and break none of its back bonds.", "reaction_energies_eV (negative is downhill)": [{"reaction": "Se(surface) + H₂O(g) → O(surface) + H₂Se(g)", "mean_from_the_starting_surface": {"r²SCAN+rVV10": 1.3, "RPBE": 1.0, "rev-vdW-DF2": 1.22, "HSE06": 1.57}, "methods_on_its_sign": "they agree"}, {"reaction": "Se(surface) + 1/2 O₂(g) → O(surface) + 1/2 Se₂(g)", "mean_from_the_starting_surface": {"r²SCAN+rVV10": -0.75, "RPBE": -1.03, "rev-vdW-DF2": -0.84, "HSE06": -0.52}, "methods_on_its_sign": "they agree"}], "taking_off_an_atom": {"about": "The energy to take one atom of the surface into the gas, alone or with ligands from within 5 Å. PET-MAD-S ranked up to 12 unlike atoms that have enough within that reach, mostly with only their own and the nearest others, and DFT relaxed what the easiest of those left behind. That had no further search, so each value is an upper bound on its reaction's energy in this cell. A lone atom was taken from a modified site. Bonds and moves are net changes, since a like atom can drop into the hole. Only these products were tried.", "from_the_starting_surface": [{"leaves_as": "Se(g)", "its_unpaired_electrons_in_r²SCAN+rVV10": 2, "energy_eV": {"r²SCAN+rVV10": 5.79, "RPBE": 4.7, "rev-vdW-DF2": 5.65, "HSE06": 5.54}, "methods_on_the_sign": "they agree", "bonds_cut": {"Se–W": 3}, "atoms_tried": 1, "largest_move_of_the_rest_Å": 0.08}]}, "the_modified_layer": {"about": "All in r²SCAN+rVV10, as means over each group. For the surface's own atoms, two numbers are the values before and after the modification. Bonds are judged by distance. A back bond joins two of the starting surface's atoms, other than H and terminal groups, and counts as broken once it's 25% longer or another atom has gone into it. ICOHP (more negative for a stronger covalent bond, and not a bond energy) and the bond order ICOBI come from our DFT code's own, still provisional projection, and compare only between bonds of the same elements. Bader's charges are left out where their basins are in doubt. Löwdin's depend on the projection, and show only trends.", "added_atoms": [{"atoms": "1 O, bonded to 3 W", "height_over_those_Å": 1.05, "Bader_charge_e": -1.13, "Löwdin_charge_e": -0.64, "O–W": {"length_Å": 2.102, "ICOHP_eV": -4.0, "ICOBI": 0.56}}], "lowest_and_highest_added_atom_over_the_starting_top_Å": [-0.62, -0.62], "mean_distance_to_the_nearest_like_added_atom_Å": {"O": 13.2}, "the_surface's_atoms": [{"atoms": "3 W, bonded to 1 O of the added atoms", "rise_Å": 0.0, "Bader_charge_e": [1.18, 1.36], "change_of_Löwdin_charge_e": 0.18, "back_bonds_an_atom": {"before": 6.0, "kept": 5.0, "lost_in_the_exchange": 1.0}, "kept_back_bonds": {"to": "Se", "length_Å": [2.53, 2.531], "ICOHP_eV": [-3.37, -3.4], "ICOBI": [0.653, 0.663]}}], "broken_back_bonds_in_the_cell": 0}, "levels_eV": {"about": "The edges are the highest filled and lowest empty levels on the mesh, from the vacuum over the top face.", "edges": {"r²SCAN+rVV10": {"before": {"whole_slab": [-5.35, -3.65]}, "after": {"whole_slab": [-5.43, -3.76]}}, "HSE06": {"before": {"whole_slab": [-5.48, -3.44]}, "after": {"whole_slab": [-5.57, -3.56]}}}, "rise_of_the_vacuum_level_over_the_held_atoms'_potential": {"r²SCAN+rVV10": 0.08, "RPBE": 0.07, "rev-vdW-DF2": 0.07, "HSE06": 0.08}}, "other_structures": {"others_that_r²SCAN+rVV10_relaxed_to_within_0.01_to_0.2_eV_a_cell": 0}, "structure": {"about": "Relaxed in r²SCAN+rVV10, in Cartesian Å, and without its 0 deepest atoms.", "cell": [[13.2, 0.0, 0.0], [-6.6, 11.431, 0.0], [0.0, 0.0, 23.0]], "added": ["O 1.65 0.95 4.72"], "others": ["Se 6.63 9.57 5.34", "Se 11.60 0.95 5.34", "Se 0.03 3.76 5.34", "Se 8.25 6.67 5.34", "Se -3.33 9.57 5.34", "Se 4.90 0.95 5.34", "Se 6.60 3.81 5.34", "Se 9.90 3.81 5.34", "Se 3.28 3.76 5.34", "Se 8.25 0.95 5.34", "Se 4.95 6.67 5.34", "Se -1.65 6.67 5.34", "Se 3.31 9.53 5.33", "Se 1.65 6.66 5.33", "Se 0.00 9.53 5.33", "W 9.91 1.91 3.67", "W 6.61 7.63 3.67", "W 6.59 1.91 3.67", "W -3.30 7.63 3.67", "W 4.95 4.76 3.67", "W -1.64 4.76 3.67", "W 3.30 7.62 3.67", "W 1.65 10.48 3.67", "W 8.25 4.76 3.67", "W 0.00 7.62 3.67", "W 4.96 10.48 3.67", "W 1.65 4.75 3.67", "W -1.66 10.48 3.67", "W 0.08 1.86 3.66", "W -4.95 10.57 3.66", "W 3.23 1.86 3.66", "Se 8.25 0.95 2.00", "Se 8.25 6.67 2.00", "Se 6.60 3.81 2.00", "Se 4.95 6.67 2.00", "Se 9.90 3.81 2.00", "Se 3.30 9.53 2.00", "Se -1.65 6.67 2.00", "Se 0.00 9.53 2.00", "Se 3.30 3.81 2.00", "Se 1.65 6.67 2.00", "Se -3.30 9.53 2.00", "Se 11.55 0.95 2.00", "Se 6.60 9.53 2.00", "Se 4.95 0.95 2.00", "Se 0.00 3.81 2.00", "Se 1.65 0.95 2.00"]}, "run_times": ["r²SCAN+rVV10 relaxation of the starting surface in our DFT code, with other functionals' single points (48 atoms): 1,928 s on 16 vCPUs (AMD EPYC 9755).", "r²SCAN+rVV10 relaxations of a gas in our DFT code, with other functionals' single points, 5 runs (1 to 3 atoms): 143 to 1,272 s each on 8 vCPUs (AMD EPYC, AMD EPYC 9755).", "relaxations with the treatment undone, on the learned potential PET-MAD-S (1.6): 40 s on 16 vCPUs (AMD EPYC 9755).", "r²SCAN+rVV10 relaxations of the surfaces that products leave behind, in our DFT code, with other functionals' single points (47 atoms): 2,193 s on 16 vCPUs (AMD EPYC 9755).", "HSE06 single points in our DFT code, from r²SCAN+rVV10's states, 2 runs (47 to 48 atoms): 55 to 90 s each on one H100.", "basin hopping on the learned potential PET-MAD-S (1.6), 2 runs (48 atoms): 1,411 to 1,468 s each on 16 vCPUs (AMD EPYC 9755).", "r²SCAN+rVV10 relaxations of a coverage's candidates in our DFT code, with other functionals' single points (48 atoms): 1,620 s on 16 vCPUs (AMD EPYC 9755).", "relaxations with a learned potential, and not DFT (48 atoms): 1 s on one shared H100.", "a look for atoms to remove, on the learned potential PET-MAD-S (1.6): 1 s on 16 vCPUs (AMD EPYC 9755)."]}